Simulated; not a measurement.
{"formula": "SrCaAg4", "space_group": "Imm2", "property": "Bader charges", "method": {"name": "r²SCAN, with Bader's analysis of the density", "program": "our DFT code", "known_error": "In our tests on over 100 crystals, our DFT code's and VASP's mean charges of an element differed by 0.01 e in the median, and by about 0.3 e at most, in perchlorates, where our DFT code's match a calculation with all the electrons."}, "notes": ["A Bader charge is not an oxidation state: in a salt it's usually smaller, and in an alloy it also counts how the atoms share the space.", "Our own script averages the atoms' charges, and gives any maximum of the density on a bond between two like atoms of a non-metal or metalloid to those atoms.", "Electrons between the atoms, as in an electride, count as an atom's unless the density has a maximum there."], "values": {"mean_charges_e": {"Sr": 1.36, "Ca": 1.4, "Ag": -0.69}, "mean_basin_volumes_Å3": {"Sr": 19.9, "Ca": 15.7, "Ag": 27.6}}, "structure": {"cell": {"a": 4.769, "b": 7.524, "c": 8.131}, "sites": [["Sr", "2a", 0, 0, 0], ["Ca", "2b", 0, 0.5, 0.0897], ["Ag", "4d", 0, 0.1927, 0.3853], ["Ag", "4d", 0, 0.3025, 0.7118]], "relaxed_in": "r²SCAN", "starting_structure": "a calculated one from the Alexandria database"}, "ground_state": {"method": "r²SCAN", "program": "our DFT code", "energy_above_hull_meV_per_atom": 7, "magnetic_order": "none"}, "run_times": {"this_property": ["Our DFT code, r²SCAN single point with Bader charges (6 atoms, 576 k-points): 30 s on 4 vCPUs (AMD EPYC)."]}}